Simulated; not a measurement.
{"formula": "Ti4Cu3Au", "space_group": "P4mm", "property": "optical response and colour of a metal", "method": {"name": "r²SCAN", "program": "dft", "known_error": "In our tests on 21 metals, its reflectance near 633 nm missed the measured one by 4 percentage points in the median, but by 19 to 28 in copper, TiN and AuAl₂, and in an earlier test by 38 in VN."}, "notes": ["The spectrum is that of independent particles, without local fields or spin–orbit coupling. The free electrons' damping isn't calculated, but taken as 0.1 eV. The transitions between bands are smeared by 0.1 eV, and their lifetimes, which would smooth peaks and dips, are left out.", "A reflectance is a flat surface's at normal incidence, and the colour is that of its mirror reflection in daylight. They and ε are means over polarisations. The film is free-standing and has that mean ε, and the sunlight is AM1.5G. The sphere is far smaller than the wavelength, and a value for a range is a mean over photon energy. The dip is the lowest clear local minimum from 390 to 750 nm, and its place is only rough.", "r²SCAN puts the filled d bands of Cu too high, so any transitions from them begin too low, in a true metal by some tenths of an eV.", "The lowest plasmon is taken as the first energy at which ε₁ rises through zero with an ε₂ under 2, or under 5 if that zero is sharp. The strongest peak of energy loss can lie far higher. Over 8 eV ε₁ often grazes zero, so the plasmon can be many eV wide, and another zero could have counted. Its energy hasn't been tested against measurement."], "structure": {"cell": {"a": 4.467, "c": 5.949}, "sites": [["Ti", "1a", 0, 0, 0], ["Ti", "1b", 0.5, 0.5, 0.0029], ["Ti", "2c", 0.5, 0, 0.7188], ["Cu", "1a", 0, 0, 0.4665], ["Cu", "2c", 0.5, 0, 0.2336], ["Au", "1b", 0.5, 0.5, 0.4711]], "relaxed_in": "r²SCAN", "starting_structure": "a calculated one from the Open Quantum Materials Database"}, "values": {"unscreened_plasma_energy_of_free_electrons_eV": 3.55, "least_unscreened_plasma_energy_over_polarisations_eV": 3.0, "polarisation_of_plasmon_and_onset": "across c", "lowest_plasmon_eV": 14.22, "interband_onset_eV": null, "reflectance_percent": {"450 nm": 49, "550 nm": 64, "633 nm": 61, "650 nm": 60}, "permittivity_at_633_nm": {"ε1": 3.1, "ε2": 34}, "dip_in_reflectance": {"wavelength_nm": 430, "reflectance_percent": 46}, "interband_ε2": {"0.5 eV": 11, "0.75 eV": 17, "1 eV": 32, "1.25 eV": 30, "1.5 eV": 27, "2 eV": 34, "3 eV": 14, "5 eV": 10}, "colour_CIELAB": {"L*": 83, "a*": -5, "b*": 11, "C*": 12}, "sunlight_absorbed_by_an_opaque_piece_percent": 43, "daylight_through_a_10_nm_film_percent": 16, "width_of_hyperbolic_range_eV": 0.0, "absorption_of_a_small_sphere_in_water_um2_per_um3": {"400 to 700 nm": 14, "700 to 1350 nm": 3.7}, "mean_interband_ε2_from_800_to_2500_nm": 24}, "ground_state": {"method": "r²SCAN", "program": "dft", "energy_above_hull_meV_per_atom": 26, "magnetic_order": "none"}, "notes_on_the_results": {"notes": ["The free electrons' plasma energy is 3.55 eV (3.8 across c and 3.0 along c). The plasmon is given for light polarised across c, where the crystal conducts best. That polarisation's ε₁ first rises through zero at 0.68 eV, but with an ε₂ of 22 that is too damped to count as a plasmon. The lowest zero that is sharp, or has little loss, is the plasmon at 14.22 eV.", "Up to 8 eV, the mean ε₂ of the transitions between bands has a local peak of 34 at 1.9 eV. For light polarised across c, the ε₂ of the transitions between bands is already over 1 at 0.3 eV, the lowest energy that is looked at, so no onset is given. A clear window, in which it stays under 1 just above the plasmon, is looked for only where the plasmon lies under 5 eV.", "The absorption of a small sphere of it in water has no strong, clear peak between 0.5 and 5 eV, but rises to 50 μm² per μm³ by 5 eV. The sphere's plasmon needs ε₁ near −3.5 and a small ε₂.", "From 3.12 eV to 3.39 eV, ε₁ is negative for one polarisation and positive for another, and that is the widest of several such stretches. But to count as hyperbolic it has to be larger in size than ε₂ in both, and no such range is 0.05 eV wide. Within that stretch it comes nearest at 3.28 eV, where ε is −0.74 + 14i across c and 3.1 + 17i along c."]}, "run_times": {"this_property": ["r²SCAN single point with independent-particle optics (8 atoms, 490 k-points, 245-point k-mesh for the optics, 120 bands, k·p interpolation between the k-points): 71 s on 4 vCPUs (AMD EPYC)."]}}